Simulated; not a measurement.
{"formula": "Sr2Cu(AsO4)2", "space_group": "C2/m", "property": "infrared spectrum", "method": {"name": "r²SCAN, from the harmonic vibrations at Γ and the Born charges, with those charges from Berry phases, and with the electronic permittivity in HSE06", "program": "dft", "known_error": "In our tests of r²SCAN on 200 measured infrared and Raman lines of 41 crystals, half of the frequencies were within 1.6% and nine in ten within 7%, soft ones worst, but no intensity was compared with a measurement; none of those tests was on a magnet."}, "notes": ["In our tests HSE06's electronic permittivity was 5% below the measured one in MnO, and 7 to 25% below PBEsol+U's in four oxides.", "By symmetry, the optical modes are 11Ag + 7Bg, seen in Raman spectra alone; and 7Au + 11Bu, seen in infrared spectra alone.", "Only a few kinds of bond are examined in naming a mode's motion, so it may also stretch others.", "The magnetic order has less symmetry than the atoms, and the modes are averaged over its domains, so any splitting that it causes is left out.", "The lines are at their harmonic, transverse frequencies. Stability away from Γ wasn't calculated. Intensities are areas, averaged over directions and for a mole of the formula as it's written. A relative one has the largest as 100, and is null where symmetry forbids the line. Brackets give the direction of the field that is absorbed. Only the main shares of the kinetic energy are given.", "The remaining notes are on the crystal's structure and ground state.", "r²SCAN can choose the wrong magnetic order, or give one to a crystal that really has none."], "caution": "The crystal's structure or ground state is in some doubt; see the notes after the results.", "values": {"infrared_active_lines": 18, "strongest_line_cm-1": 747, "its_intensity_km_per_mol": 1396, "total_intensity_km_per_mol": 5733, "highest_polar_longitudinal_frequency_cm-1": 924, "lines": [{"frequency_cm-1": 74, "symmetry": "Bg", "relative_intensity": null, "raman_active": true, "kinetic_energy": "Sr 75%"}, {"frequency_cm-1": 75, "symmetry": "Ag", "relative_intensity": null, "raman_active": true, "kinetic_energy": "Sr 69%, O 19%"}, {"frequency_cm-1": 98, "symmetry": "Bg", "relative_intensity": null, "raman_active": true, "kinetic_energy": "O 78%, As 17%", "motion": "turns AsO₄ groups"}, {"frequency_cm-1": 104, "symmetry": "Au (∥ b)", "relative_intensity": 11, "raman_active": false, "kinetic_energy": "Sr 59%, O 21%"}, {"frequency_cm-1": 115, "symmetry": "Ag", "relative_intensity": null, "raman_active": true, "kinetic_energy": "Sr 42%, As 38%, O 20%", "motion": "shifts AsO₄ groups"}, {"frequency_cm-1": 121, "symmetry": "Bu (⊥ b)", "relative_intensity": 9, "raman_active": false, "kinetic_energy": "O 56%, Sr 25%"}, {"frequency_cm-1": 132, "symmetry": "Bu (⊥ b)", "relative_intensity": 4, "raman_active": false, "kinetic_energy": "Cu 65%, Sr 28%"}, {"frequency_cm-1": 133, "symmetry": "Au (∥ b)", "relative_intensity": 0, "raman_active": false, "kinetic_energy": "O 80%, Cu 18%", "motion": "turns AsO₄ groups"}, {"frequency_cm-1": 145, "symmetry": "Bg", "relative_intensity": null, "raman_active": true, "kinetic_energy": "O 67%, Sr 19%"}, {"frequency_cm-1": 158, "symmetry": "Ag", "relative_intensity": null, "raman_active": true, "kinetic_energy": "O 36%, Sr 35%, As 29%"}, {"frequency_cm-1": 166, "symmetry": "Bu (⊥ b)", "relative_intensity": 16, "raman_active": false, "kinetic_energy": "Sr 59%, O 16%, As 16%"}, {"frequency_cm-1": 176, "symmetry": "Au (∥ b)", "relative_intensity": 0, "raman_active": false, "kinetic_energy": "O 90%", "motion": "turns AsO₄ groups"}, {"frequency_cm-1": 187, "symmetry": "Bg", "relative_intensity": null, "raman_active": true, "kinetic_energy": "O 88%", "motion": "turns AsO₄ groups"}, {"frequency_cm-1": 200, "symmetry": "Ag", "relative_intensity": null, "raman_active": true, "kinetic_energy": "Sr 39%, As 35%, O 26%"}, {"frequency_cm-1": 209, "symmetry": "Bu (⊥ b)", "relative_intensity": 7, "raman_active": false, "kinetic_energy": "O 31%, Cu 30%, As 24%"}, {"frequency_cm-1": 252, "symmetry": "Ag", "relative_intensity": null, "raman_active": true, "kinetic_energy": "O 70%, As 16%", "motion": "turns AsO₄ groups"}, {"frequency_cm-1": 280, "symmetry": "Bu (⊥ b)", "relative_intensity": 1, "raman_active": false, "kinetic_energy": "Cu 40%, O 35%, As 23%"}, {"frequency_cm-1": 283, "symmetry": "Au (∥ b)", "relative_intensity": 28, "raman_active": false, "kinetic_energy": "O 58%, Cu 42%"}, {"frequency_cm-1": 344, "symmetry": "Ag", "relative_intensity": null, "raman_active": true, "kinetic_energy": "O 97%", "motion": "bends AsO₄ groups"}, {"frequency_cm-1": 353, "symmetry": "Bg", "relative_intensity": null, "raman_active": true, "kinetic_energy": "O 89%", "motion": "bends AsO₄ groups"}, {"frequency_cm-1": 354, "symmetry": "Au (∥ b)", "relative_intensity": 25, "raman_active": false, "kinetic_energy": "O 67%, As 30%", "motion": "bends AsO₄ groups"}, {"frequency_cm-1": 380, "symmetry": "Bu (⊥ b)", "relative_intensity": 43, "raman_active": false, "kinetic_energy": "O 81%, As 16%", "motion": "bends AsO₄ groups"}, {"frequency_cm-1": 395, "symmetry": "Bg", "relative_intensity": null, "raman_active": true, "kinetic_energy": "O 85%, As 15%", "motion": "bends AsO₄ groups"}, {"frequency_cm-1": 407, "symmetry": "Bu (⊥ b)", "relative_intensity": 13, "raman_active": false, "kinetic_energy": "O 93%", "motion": "bends AsO₄ groups"}, {"frequency_cm-1": 434, "symmetry": "Au (∥ b)", "relative_intensity": 0, "raman_active": false, "kinetic_energy": "O 76%, Cu 15%", "motion": "bends AsO₄ groups"}, {"frequency_cm-1": 444, "symmetry": "Ag", "relative_intensity": null, "raman_active": true, "kinetic_energy": "O 83%, As 16%", "motion": "bends AsO₄ groups"}, {"frequency_cm-1": 501, "symmetry": "Bu (⊥ b)", "relative_intensity": 28, "raman_active": false, "kinetic_energy": "O 71%, Cu 17%", "motion": "bends AsO₄ groups"}, {"frequency_cm-1": 505, "symmetry": "Ag", "relative_intensity": null, "raman_active": true, "kinetic_energy": "O 89%", "motion": "bends AsO₄ groups"}, {"frequency_cm-1": 741, "symmetry": "Bg", "relative_intensity": null, "raman_active": true, "kinetic_energy": "O 82%, As 18%", "motion": "stretches As–O antisymmetrically"}, {"frequency_cm-1": 747, "symmetry": "Au (∥ b)", "relative_intensity": 100, "raman_active": false, "kinetic_energy": "O 83%, As 17%", "motion": "stretches As–O antisymmetrically"}, {"frequency_cm-1": 814, "symmetry": "Bu (⊥ b)", "relative_intensity": 38, "raman_active": false, "kinetic_energy": "O 90%", "motion": "stretches As–O"}, {"frequency_cm-1": 826, "symmetry": "Ag", "relative_intensity": null, "raman_active": true, "kinetic_energy": "O 97%", "motion": "stretches As–O"}, {"frequency_cm-1": 839, "symmetry": "Bu (⊥ b)", "relative_intensity": 26, "raman_active": false, "kinetic_energy": "O 88%", "motion": "stretches As–O"}, {"frequency_cm-1": 846, "symmetry": "Ag", "relative_intensity": null, "raman_active": true, "kinetic_energy": "O 79%, As 21%", "motion": "stretches As–O antisymmetrically"}, {"frequency_cm-1": 876, "symmetry": "Bu (⊥ b)", "relative_intensity": 60, "raman_active": false, "kinetic_energy": "O 82%, As 18%", "motion": "stretches As–O antisymmetrically"}, {"frequency_cm-1": 902, "symmetry": "Ag", "relative_intensity": null, "raman_active": true, "kinetic_energy": "O 83%, As 17%", "motion": "stretches As–O antisymmetrically"}]}, "structure": {"cell": {"a": 11.817, "b": 5.251, "c": 6.806, "beta": 108.71}, "sites": [["Sr", "4i", 0.3316, 0, 0.2761], ["Cu", "2a", 0, 0, 0], ["As", "4i", 0.3555, 0, 0.7871], ["O", "4i", 0.214, 0, 0.627], ["O", "4i", 0.4518, 0, 0.6553], ["O", "8j", 0.1294, 0.2437, 0.0506]], "relaxed_in": "r²SCAN", "starting_structure": "a calculated one, made by putting other elements into a structure from the Materials Project or the Crystallography Open Database and relaxing it with the learned potential PET-OMat"}, "ground_state": {"method": "r²SCAN", "program": "dft", "energy_above_hull_meV_per_atom": 8, "magnetic_order": "antiferromagnetic"}, "notes_on_the_results": {"notes": ["The Born charges, as means over directions and each element's atoms, are 2.48 for Sr, 1.77 for Cu, 3.21 for As and −1.64 for O. A line's dipole needn't follow from the mean Born charges, since their principal values run from 0.51 to 2.65 for Cu and from −2.53 to −1.02 for O.", "The remaining notes are on the crystal's structure and ground state.", "Without a U, the gap in r²SCAN of a compound with moments on an open d shell can be several times too narrow."]}, "run_times": {"this_property": ["r²SCAN finite-difference Γ-point phonons with their ground state (26 atoms, 48 k-points, spin-polarised): 14 min on 16 vCPUs (Intel Xeon).", "r²SCAN single point with Berry-phase polarisation, 40 runs (26 atoms, 75 k-points, spin-polarised): 21 to 75 s each on 16 vCPUs, summing to 33 min.", "HSE06 single point (26 atoms, 12 k-points, spin-polarised): 23 s on 16 vCPUs (AMD EPYC).", "HSE06 DFPT permittivity and Born charges with their ground state (26 atoms, 12 k-points, further k-points of its own for the field's response, spin-polarised): 6.4 min on 32 vCPUs (AMD EPYC).", "Together these used 16 vCPU-hours."]}}